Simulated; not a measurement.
{"formula": "YSi", "space_group": "Cmcm", "property": "plasma frequency and Fermi velocity", "method": {"name": "r²SCAN", "program": "The DFT code and BoltzTraP2 26.3.1", "known_error": "In our tests on 28 metals, its plasma frequencies missed the measured ones by 13% in the median and were mostly too high, most of all in the magnets Fe and FeSn, at 1.7 and 2.6 times the measured."}, "notes": ["BoltzTraP2 interpolated the bands from 216 irreducible k-points. The sums over the Fermi surface are at 300 K, without spin–orbit coupling. The plasma frequency is Drude's, unscreened. All electrons are taken to have one mean free path λ, which isn't calculated. Correlations that make electrons heavier are left out.", "The remaining notes are on the crystal's structure and ground state.", "A crystal with this formula and space group has been made, but this one began from another, predicted structure, and needn't have the same arrangement of atoms."], "caution": "The crystal's structure or ground state is in some doubt; see the notes after the results.", "structure": {"cell": {"a": 4.307, "b": 12.82, "c": 6.32}, "sites": [["Y", "4c", 0, 0.0497, 0.25], ["Y", "4c", 0, 0.7764, 0.25], ["Si", "8f", 0, 0.4038, 0.0558]], "relaxed_in": "r²SCAN", "starting_structure": "a guess, made by putting other elements into another crystal's structure, and relaxing or resizing it with learned potentials"}, "values": {"plasma_frequency_eV": 3.17, "rms_fermi_velocity_1e5_m_per_s": 3.89, "resistivity_times_mean_free_path_1e-16_ohm_m2": 20.6, "lowest_plasma_frequency_eV": 2.59, "highest_plasma_frequency_eV": 3.45, "resistivity_times_mean_free_path_along_best_axis_1e-16_ohm_m2": 16.8, "resistivity_times_mean_free_path_along_worst_axis_1e-16_ohm_m2": 31.2}, "ground_state": {"method": "r²SCAN", "program": "dft", "energy_above_hull_meV_per_atom": 29, "magnetic_order": "none"}, "notes_on_the_results": {"notes": ["The plasma frequency is 3.45 eV along c, 3.40 along b and 2.59 along a, with a root mean square of 3.17. On their own k-mesh, these sums have 0.56 states per eV and atom at the Fermi level.", "The resistivity times λ is 16.8 × 10⁻¹⁶ Ω m² along b, 18.6 along c and 31.2 along a, with a harmonic mean of 20.6.", "The remaining notes are on the crystal's structure and ground state.", "The crystal lies 29 meV per atom above another structure of this formula, one from the Materials Project in space group Cmcm too but with its atoms arranged differently."]}, "run_times": {"this_property": ["r²SCAN single point with band energies (8 atoms, 270 k-points, bands at 88 k-points): 13 s on 4 vCPUs (AMD EPYC).", "r²SCAN single point with band energies, 2 runs (8 atoms, 270 k-points): 7 s (bands at 216 k-points) and 8 s (bands at 320 k-points) on 16 vCPUs (AMD EPYC).", "BoltzTraP2, band interpolation and Boltzmann transport, 2 runs (8 atoms, 4 bands): 3 s (88 irreducible k-points) and 3 s (216 irreducible k-points) on 4 vCPUs (AMD EPYC).", "Together these used 5.3 vCPU-minutes."]}}